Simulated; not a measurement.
{"formula": "C14H28Eu2N4O24", "space_group": "P-1", "property": "effective masses", "method": {"name": "r²SCAN+rVV10 without spin–orbit coupling or phonons, as the bare bands' conductivity masses, averaged over each edge's carriers at 300 K", "program": "The DFT code and BoltzTraP2 26.3.1"}, "notes": ["A carrier's mass is the harmonic mean over directions.", "The distance to the next band is the least at one k-point, among the states within 0.1 eV of the edge.", "Spin–orbit coupling on its heavy atoms can change the masses markedly.", "The moments are held in their order, which a real crystal may have lost at 300 K. Another order, even of nearly the same energy, can halve or double a heavy mass.", "Values are capped at 50 mₑ. A heavier mass is only rough, and the interpolation's noise can make it far too light.", "Coordinates of k are in the reciprocal axes of the conventional cell.", "The remaining notes are on the crystal's structure and ground state.", "r²SCAN puts Eu's filled 4f levels too high, which narrows the gap of a compound of divalent Eu or closes it, and its volume can be 5% too small. It also binds trivalent Eu too weakly, by about 0.6 eV for each Eu atom beyond its usual error, in our test against measurement.", "Beside the open 4f shell of trivalent Ce, Eu or Yb, the gap in r²SCAN+rVV10 usually opens at the 4f levels, and was 4 to 8 times too narrow in our tests on five oxides.", "r²SCAN+rVV10 can choose the wrong magnetic order, or give one to a crystal that really has none."], "caution": "Some of these results are doubtful; see the notes after them.", "values": {"electron_mass_mₑ": "over 50", "electron_masses_by_direction_mₑ": {"at 2° from a": "over 50", "at 16° from b": "over 50", "normal to the ab plane": "over 50"}, "electron_density_of_states_mass_mₑ": 21, "effective_density_of_conduction_states_at_300_K_per_cm3": 2.4e+21, "conduction_bottom_at": "zone-boundary point k = (0.5, 0.5, 0)", "distance_to_the_next_conduction_band_of_its_spin_eV": 2.17, "hole_mass_mₑ": "over 50", "hole_masses_by_direction_mₑ": {"at 33° from [10−1]": 26, "at 9° from [101]": "over 50", "normal to the ac plane": "over 50"}, "hole_density_of_states_mass_mₑ": 13, "effective_density_of_valence_states_at_300_K_per_cm3": 1.2e+21, "valence_top_at": "zone-boundary point k = (0.5, 0, 0.5)", "distance_to_the_next_valence_band_of_its_spin_eV": 0.09}, "structure": {"cell": {"a": 5.982, "b": 9.302, "c": 13.443, "alpha": 67.9, "beta": 80.92, "gamma": 76.39}, "sites": [["N", "2i", 0.0557, 0.1465, 0.4423], ["N", "2i", 0.4029, 0.4641, 0.105], ["H", "2i", 0.0234, 0.9954, 0.1262], ["H", "2i", 0.1006, 0.2283, 0.1474], ["H", "2i", 0.011, 0.1766, 0.812], ["H", "2i", 0.3057, 0.1271, 0.2167], ["H", "2i", 0.3112, 0.7153, 0.8533], ["H", "2i", 0.3385, 0.0715, 0.5324], ["H", "2i", 0.405, 0.8429, 0.3399], ["H", "2i", 0.3856, 0.6491, 0.325], ["H", "2i", 0.5155, 1.0614, 0.8403], ["H", "2i", 0.3766, 0.1746, 0.9587], ["H", "2i", 0.4624, 0.7423, 0.1383], ["H", "2i", 0.6752, 0.9687, 0.2121], ["H", "2i", 0.4323, 0.4696, 0.7204], ["H", "2i", 0.494, 0.7082, 0.4436], ["Eu", "2i", 0.1645, 0.4052, 0.296], ["C", "2i", 0.0655, 0.6711, 0.0521], ["C", "2i", 0.1048, 0.4431, 0.5293], ["C", "2i", 0.1323, 0.8919, 0.5746], ["C", "2i", 0.1876, 0.0398, 0.5174], ["C", "2i", 0.2964, 0.5815, 0.0237], ["C", "2i", 0.2873, 0.7631, 0.6526], ["C", "2i", 0.395, 0.6178, 0.9185], ["O", "2i", -0.001, 0.3673, 0.8487], ["O", "2i", 0.0302, 0.0743, 0.8047], ["O", "2i", 0.0478, 0.2254, 0.0219], ["O", "2i", 0.1117, 0.424, 0.6258], ["O", "2i", 0.1664, 0.2114, 0.2138], ["O", "2i", 0.2167, 0.6347, 0.701], ["O", "2i", 0.2548, 0.378, 0.4745], ["O", "2i", 0.3586, 0.7539, 0.4018], ["O", "2i", 0.4113, 0.595, 0.271], ["O", "2i", 0.5067, 0.976, 0.2165], ["O", "2i", 0.4782, 0.7871, 0.663], ["O", "2i", 0.4669, 0.8382, 0.0748]], "relaxed_in": "r²SCAN+rVV10", "starting_structure": "a measured one from the Crystallography Open Database"}, "ground_state": {"method": "r²SCAN+rVV10", "program": "dft", "energy_above_hull_meV_per_atom": 112, "magnetic_order": "antiferromagnetic", "kind_of_order_is_decided_in_this_method": false}, "notes_on_the_results": {"notes": ["The conduction band comes within 0.02 eV of its bottom at the zone-boundary point k = (0.5, 0, 0.5) too.", "Electrons, whose edge lies at the zone-boundary point k = (0.5, 0.5, 0): 630 mₑ at 2° from a, 4600 at 16° from b and 70000 normal to the ab plane, with a harmonic mean of 1700. Their band comes within 0.02 eV of that edge at the zone-boundary point k = (0.5, 0, 0.5), where the gap counts as direct. Their density-of-states mass, with all bands and valleys, is 20.8 mₑ. At the edge's own wavevector, the next band of its spin lies 2.17 eV higher. Among the states within 0.1 eV of the edge, that vertical distance is no smaller.", "Holes, whose edge lies at the zone-boundary point k = (0.5, 0, 0.5): 26.3 mₑ at 33° from [10−1], 50 at 9° from [101] and 870 normal to the ac plane, with a harmonic mean of 51. Their density-of-states mass, with all bands and valleys, is 13.1 mₑ. At the edge's own wavevector, the next band of its spin lies 0.12 eV lower. Among the states within 0.1 eV of the edge, that vertical distance falls to about 0.09 eV.", "The gap of these bands, 0.68 eV, is well under HSE06's, 3.21, so their edges may be other states than the real ones, or have other shapes.", "The remaining notes are on the crystal's structure and ground state.", "The crystal's relaxation moved far from the starting structure.", "Its volume ends 8% smaller and its cell's b ends 7% shorter than in the measured structure from which it began.", "Its Eu has a moment of about 6 μB, which marks it as trivalent, or nearly so. The real trivalent ion has no moment in its ground state, since its orbital moment, which is left out here, cancels its spin. r²SCAN+rVV10 also puts its one empty majority-spin 4f level at or just above the Fermi level, which closes any real gap or makes it far too narrow.", "The magnetic order is undecided, since the lowest states are too close to rank with confidence.", "The gap depends on the order: in r²SCAN+rVV10 and on the same k-points, another state, with a net moment of 6.0 μB per formula unit, has a gap that is 0.06 eV narrower."], "on_the_method": {"known_error": "We have no test on magnets or on bands as narrow as its electrons' and holes', whose masses depend strongly on the functional, and whose real carriers often hop as small polarons."}}, "run_times": {"this_property": ["r²SCAN+rVV10 single point with band energies, 4 runs (72 atoms, 72 k-points, spin-polarised): from 2.9 min (bands at 32 k-points) to 11 min (bands at 320 k-points) on 16 vCPUs (AMD EPYC), summing to 26 min.", "BoltzTraP2, band interpolation and Boltzmann transport (72 atoms, 14 bands, 53 irreducible k-points): 4 s on 4 vCPUs (AMD EPYC).", "Together these used 7.0 vCPU-hours."]}}